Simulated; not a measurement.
{"formula": "PrCoC2", "space_group": "Cc", "property": "Bader charges", "method": {"name": "r²SCAN, with Bader's analysis of the density", "program": "our DFT code", "known_error": "In our tests on ten compounds of lanthanides with 4f in the core, our DFT code's charge on the lanthanide was 0.03 to 0.08 e higher than VASP's, and no other element's differed by more."}, "notes": ["A Bader charge is not an oxidation state: in a salt it's usually smaller, and in an alloy it also counts how the atoms share the space.", "Our own script averages the atoms' charges, and gives any maximum of the density on a bond between two like atoms of a non-metal or metalloid to those atoms.", "Electrons between the atoms, as in an electride, count as an atom's unless the density has a maximum there.", "The remaining notes are on the crystal's structure and ground state.", "Pr is calculated as trivalent, with its 4f electrons held in the core, so their moment and levels are left out. Its PAW file is pslibrary's, regenerated with an added f projector that was set by agreement with VASP."], "caution": "The crystal's structure or ground state is in some doubt; see the notes after the results.", "values": {"mean_charges_e": {"Pr": 1.73, "Co": 0.14, "C": -0.94}, "mean_basin_volumes_Å3": {"Pr": 18.0, "Co": 12.9, "C": 10.9}}, "structure": {"cell": {"a": 5.398, "b": 5.404, "c": 7.384, "beta": 102.09}, "sites": [["Pr", "4a", 0, 0.0743, 0], ["Co", "4a", 0.057, 0.4288, 0.6947], ["C", "4a", 0.3304, 0.1794, 0.7729], ["C", "4a", 0.4828, 0.076, 0.9261]], "relaxed_in": "r²SCAN", "starting_structure": "a calculated one from the Materials Project"}, "ground_state": {"method": "r²SCAN", "program": "our DFT code", "energy_above_hull_meV_per_atom": 0, "magnetic_order_without_4f_moments": "antiferromagnetic", "kind_of_order_is_decided_in_this_method": false}, "notes_on_the_results": {"notes": ["The remaining notes are on the crystal's structure and ground state.", "The magnetic order is undecided, since the lowest states are too close to rank with confidence. Only some starts reach its moments, and DFT often gives such a metal moments that the real one lacks, so this one's may not be real."]}, "run_times": {"this_property": ["Our DFT code, r²SCAN single point with Bader charges (16 atoms, 432 k-points, spin-polarised): 73 s on 16 vCPUs (AMD EPYC)."]}}